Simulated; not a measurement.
{"formula": "Li2SnTeO6", "space_group": "Pnn2", "property": "infrared spectrum", "method": {"name": "r²SCAN, from the harmonic vibrations at Γ and the Born charges", "program": "dft", "known_error": "In our tests of r²SCAN on 200 measured infrared and Raman lines of 41 crystals, half of the frequencies were within 1.6% and nine in ten within 7%, soft ones worst, but no intensity was compared with a measurement."}, "notes": ["By symmetry, the optical modes are 13A2, seen in Raman spectra alone; and 12A1 + 16B1 + 16B2, seen in both Raman and infrared spectra.", "Only a few kinds of bond are examined in naming a mode's motion, so it may also stretch others.", "The lines are at their harmonic, transverse frequencies. Stability away from Γ wasn't calculated. Intensities are areas, averaged over directions and for a mole of the formula as it's written. A relative one has the largest as 100, and is null where symmetry forbids the line. Brackets give the direction of the field that is absorbed. Only the main shares of the kinetic energy are given.", "The values leave out spin–orbit coupling.", "The remaining notes are on the crystal's structure and ground state.", "The gap in r²SCAN is typically 20 to 30% too narrow, by our tests."], "caution": "Some of these results are doubtful; see the notes after them.", "values": {"infrared_active_lines": 44, "strongest_line_cm-1": 250, "its_intensity_km_per_mol": 709, "total_intensity_km_per_mol": 6496, "highest_polar_longitudinal_frequency_cm-1": 785, "lines": [{"frequency_cm-1": 79, "symmetry": "B2 (∥ b)", "relative_intensity": 0, "raman_active": true, "kinetic_energy": "O 46%, Sn 28%, Te 24%"}, {"frequency_cm-1": 90, "symmetry": "B1 (∥ a)", "relative_intensity": 7, "raman_active": true, "kinetic_energy": "Sn 33%, O 29%, Te 29%"}, {"frequency_cm-1": 134, "symmetry": "B2 (∥ b)", "relative_intensity": 10, "raman_active": true, "kinetic_energy": "O 50%, Te 25%, Li 21%"}, {"frequency_cm-1": 150, "symmetry": "B1 (∥ a)", "relative_intensity": 16, "raman_active": true, "kinetic_energy": "Li 53%, O 44%"}, {"frequency_cm-1": 153, "symmetry": "B2 (∥ b)", "relative_intensity": 3, "raman_active": true, "kinetic_energy": "Sn 57%, O 40%"}, {"frequency_cm-1": 169, "symmetry": "B2 (∥ b)", "relative_intensity": 0, "raman_active": true, "kinetic_energy": "Li 67%, Te 18%"}, {"frequency_cm-1": 179, "symmetry": "A2", "relative_intensity": null, "raman_active": true, "kinetic_energy": "Sn 81%"}, {"frequency_cm-1": 186, "symmetry": "B1 (∥ a)", "relative_intensity": 0, "raman_active": true, "kinetic_energy": "Sn 53%, Te 28%"}, {"frequency_cm-1": 189, "symmetry": "A2", "relative_intensity": null, "raman_active": true, "kinetic_energy": "Te 67%, O 27%", "motion": "shifts TeO₆ groups"}, {"frequency_cm-1": 203, "symmetry": "B1 (∥ a)", "relative_intensity": 14, "raman_active": true, "kinetic_energy": "O 58%, Li 25%"}, {"frequency_cm-1": 216, "symmetry": "A1 (∥ c)", "relative_intensity": 18, "raman_active": true, "kinetic_energy": "Li 46%, O 28%, Sn 18%"}, {"frequency_cm-1": 222, "symmetry": "B1 (∥ a)", "relative_intensity": 2, "raman_active": true, "kinetic_energy": "Te 34%, O 26%, Li 21%"}, {"frequency_cm-1": 250, "symmetry": "A1 (∥ c)", "relative_intensity": 100, "raman_active": true, "kinetic_energy": "Li 50%, O 49%"}, {"frequency_cm-1": 255, "symmetry": "A2", "relative_intensity": null, "raman_active": true, "kinetic_energy": "O 75%, Li 17%", "motion": "bends TeO₆ groups"}, {"frequency_cm-1": 256, "symmetry": "B1 (∥ a)", "relative_intensity": 15, "raman_active": true, "kinetic_energy": "O 67%, Li 19%"}, {"frequency_cm-1": 260, "symmetry": "B2 (∥ b)", "relative_intensity": 73, "raman_active": true, "kinetic_energy": "Li 56%, O 34%"}, {"frequency_cm-1": 261, "symmetry": "A1 (∥ c)", "relative_intensity": 0, "raman_active": true, "kinetic_energy": "Sn 42%, Li 31%"}, {"frequency_cm-1": 263, "symmetry": "A2", "relative_intensity": null, "raman_active": true, "kinetic_energy": "Li 76%, O 17%"}, {"frequency_cm-1": 278, "symmetry": "B1 (∥ a)", "relative_intensity": 11, "raman_active": true, "kinetic_energy": "O 52%, Li 32%"}, {"frequency_cm-1": 292, "symmetry": "B2 (∥ b)", "relative_intensity": 2, "raman_active": true, "kinetic_energy": "O 65%, Li 16%"}, {"frequency_cm-1": 296, "symmetry": "B2 (∥ b)", "relative_intensity": 0, "raman_active": true, "kinetic_energy": "Sn 42%, Li 24%, Te 20%"}, {"frequency_cm-1": 306, "symmetry": "B1 (∥ a)", "relative_intensity": 2, "raman_active": true, "kinetic_energy": "O 62%, Li 33%"}, {"frequency_cm-1": 306, "symmetry": "B2 (∥ b)", "relative_intensity": 9, "raman_active": true, "kinetic_energy": "O 71%, Li 19%"}, {"frequency_cm-1": 327, "symmetry": "A2", "relative_intensity": null, "raman_active": true, "kinetic_energy": "Li 59%, O 39%"}, {"frequency_cm-1": 329, "symmetry": "A1 (∥ c)", "relative_intensity": 28, "raman_active": true, "kinetic_energy": "O 79%", "motion": "bends TeO₆ groups"}, {"frequency_cm-1": 352, "symmetry": "A1 (∥ c)", "relative_intensity": 3, "raman_active": true, "kinetic_energy": "O 48%, Li 41%"}, {"frequency_cm-1": 353, "symmetry": "A2", "relative_intensity": null, "raman_active": true, "kinetic_energy": "O 90%"}, {"frequency_cm-1": 382, "symmetry": "B2 (∥ b)", "relative_intensity": 13, "raman_active": true, "kinetic_energy": "Li 72%, O 21%"}, {"frequency_cm-1": 387, "symmetry": "A1 (∥ c)", "relative_intensity": 4, "raman_active": true, "kinetic_energy": "O 83%", "motion": "bends TeO₆ groups"}, {"frequency_cm-1": 390, "symmetry": "B1 (∥ a)", "relative_intensity": 0, "raman_active": true, "kinetic_energy": "Li 73%"}, {"frequency_cm-1": 405, "symmetry": "A2", "relative_intensity": null, "raman_active": true, "kinetic_energy": "O 83%", "motion": "bends TeO₆ groups"}, {"frequency_cm-1": 436, "symmetry": "A1 (∥ c)", "relative_intensity": 14, "raman_active": true, "kinetic_energy": "O 84%", "motion": "bends TeO₆ groups"}, {"frequency_cm-1": 437, "symmetry": "B2 (∥ b)", "relative_intensity": 72, "raman_active": true, "kinetic_energy": "O 52%, Te 26%, Li 16%"}, {"frequency_cm-1": 452, "symmetry": "A2", "relative_intensity": null, "raman_active": true, "kinetic_energy": "O 96%", "motion": "bends TeO₆ groups"}, {"frequency_cm-1": 454, "symmetry": "B1 (∥ a)", "relative_intensity": 13, "raman_active": true, "kinetic_energy": "O 63%, Te 17%, Li 16%"}, {"frequency_cm-1": 489, "symmetry": "A1 (∥ c)", "relative_intensity": 40, "raman_active": true, "kinetic_energy": "O 96%", "motion": "bends TeO₆ groups"}, {"frequency_cm-1": 491, "symmetry": "B1 (∥ a)", "relative_intensity": 5, "raman_active": true, "kinetic_energy": "O 84%"}, {"frequency_cm-1": 494, "symmetry": "B2 (∥ b)", "relative_intensity": 14, "raman_active": true, "kinetic_energy": "O 91%", "motion": "bends TeO₆ groups"}, {"frequency_cm-1": 499, "symmetry": "B1 (∥ a)", "relative_intensity": 14, "raman_active": true, "kinetic_energy": "Li 72%, O 22%"}, {"frequency_cm-1": 517, "symmetry": "A2", "relative_intensity": null, "raman_active": true, "kinetic_energy": "O 91%", "motion": "bends TeO₆ groups"}, {"frequency_cm-1": 528, "symmetry": "B2 (∥ b)", "relative_intensity": 7, "raman_active": true, "kinetic_energy": "Li 84%"}, {"frequency_cm-1": 576, "symmetry": "A1 (∥ c)", "relative_intensity": 62, "raman_active": true, "kinetic_energy": "O 97%", "motion": "stretches Sn–O"}, {"frequency_cm-1": 576, "symmetry": "B2 (∥ b)", "relative_intensity": 91, "raman_active": true, "kinetic_energy": "O 91%", "motion": "stretches Sn–O"}, {"frequency_cm-1": 580, "symmetry": "B1 (∥ a)", "relative_intensity": 40, "raman_active": true, "kinetic_energy": "O 66%, Li 22%", "motion": "stretches Sn–O"}, {"frequency_cm-1": 609, "symmetry": "B1 (∥ a)", "relative_intensity": 80, "raman_active": true, "kinetic_energy": "O 87%", "motion": "stretches Te–O antisymmetrically"}, {"frequency_cm-1": 610, "symmetry": "B2 (∥ b)", "relative_intensity": 17, "raman_active": true, "kinetic_energy": "O 87%", "motion": "stretches Te–O antisymmetrically"}, {"frequency_cm-1": 611, "symmetry": "A1 (∥ c)", "relative_intensity": 0, "raman_active": true, "kinetic_energy": "O 99%", "motion": "stretches Te–O antisymmetrically"}, {"frequency_cm-1": 616, "symmetry": "A2", "relative_intensity": null, "raman_active": true, "kinetic_energy": "O 98%", "motion": "bends TeO₆ groups"}, {"frequency_cm-1": 646, "symmetry": "A2", "relative_intensity": null, "raman_active": true, "kinetic_energy": "O 92%", "motion": "stretches Te–O antisymmetrically"}, {"frequency_cm-1": 660, "symmetry": "B2 (∥ b)", "relative_intensity": 5, "raman_active": true, "kinetic_energy": "O 91%", "motion": "stretches Te–O antisymmetrically"}, {"frequency_cm-1": 671, "symmetry": "B1 (∥ a)", "relative_intensity": 40, "raman_active": true, "kinetic_energy": "O 96%", "motion": "stretches Te–O antisymmetrically"}, {"frequency_cm-1": 672, "symmetry": "A1 (∥ c)", "relative_intensity": 33, "raman_active": true, "kinetic_energy": "O 97%", "motion": "stretches Te–O antisymmetrically"}, {"frequency_cm-1": 696, "symmetry": "A2", "relative_intensity": null, "raman_active": true, "kinetic_energy": "O 93%", "motion": "stretches Te–O"}, {"frequency_cm-1": 699, "symmetry": "B1 (∥ a)", "relative_intensity": 2, "raman_active": true, "kinetic_energy": "O 93%", "motion": "stretches Te–O antisymmetrically"}, {"frequency_cm-1": 703, "symmetry": "B2 (∥ b)", "relative_intensity": 10, "raman_active": true, "kinetic_energy": "O 93%", "motion": "stretches Te–O antisymmetrically"}, {"frequency_cm-1": 731, "symmetry": "A1 (∥ c)", "relative_intensity": 22, "raman_active": true, "kinetic_energy": "O 99%", "motion": "stretches Te–O symmetrically"}, {"frequency_cm-1": 776, "symmetry": "A2", "relative_intensity": null, "raman_active": true, "kinetic_energy": "O 91%", "motion": "stretches Te–O"}]}, "structure": {"cell": {"a": 4.915, "b": 5.208, "c": 8.541}, "sites": [["Li", "2a", 0, 0, 0], ["Li", "2b", 0, 0.5, 0.3814], ["Sn", "2a", 0, 0, 0.5929], ["Te", "2b", 0, 0.5, 0.7837], ["O", "4c", 0.208, 0.1886, 0.7765], ["O", "4c", 0.2069, 0.6615, 0.6152], ["O", "4c", 0.266, 0.1601, 0.4362]], "relaxed_in": "r²SCAN", "starting_structure": "a measured one from the Crystallography Open Database"}, "ground_state": {"method": "r²SCAN", "program": "dft", "energy_above_hull_meV_per_atom": 0, "magnetic_order": "none"}, "notes_on_the_results": {"notes": ["The second strongest line, at 576 cm⁻¹, is 91% as strong as the strongest, so a small error could make them change places.", "The Born charges, as means over directions and each element's atoms, are 1.16 for Li, 4.10 for Sn, 4.96 for Te and −1.90 for O. A line's dipole needn't follow from the mean Born charges, since their principal values run from −3.10 to −1.24 for O.", "The remaining notes are on the crystal's structure and ground state.", "The crystal's relaxation moved far from the starting structure."]}, "run_times": {"this_property": ["r²SCAN DFPT Γ-point phonons, permittivity and Born charges with their ground state (20 atoms, 48 k-points, further k-points of its own for the field's response): 7 s on one H100 GPU."]}}